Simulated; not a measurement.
{"formula": "ZrTiRh2Sb2", "space_group": "Pm", "property": "refractive index and optical absorption", "method": {"name": "r²SCAN by independent particles, moved to HSE06's gap, without excitons, local fields, phonons or spin–orbit coupling", "program": "dft", "known_error": "In our tests on 54 crystals with direct gaps over 1.2 eV, it missed the refractive index measured below the gap by 3% on average, while Abbe numbers were about a quarter too high, and absorption near the edge was often only half the measured."}, "notes": ["If p, d or f levels of Sb form a band edge, spin–orbit coupling mixes them, which can brighten a weak or forbidden transition, though not one that parity forbids.", "The onsets share the error of HSE06's gap. In our tests on 13 compounds of Ru, Rh or Os without moments, to which it gave under 2.3 eV, HSE06's gap was always wider than the measured one, by 0.35 eV on average."], "caution": "Some of these results are doubtful; see the notes after them.", "values": {"refractive_index_at_long_wavelengths": 3.91, "electronic_permittivity": 15.3, "refractive_index_at_589_nm": 5.09, "refractive_index_at_589_nm_by_polarisation": {"perpendicular to the ab plane": 5.05, "along a": 5.1, "along b": 5.12}, "birefringence_at_long_wavelengths": 0.008, "birefringence_at_589_nm": 0.071, "abbe_number": null, "onset_of_direct_absorption_at_1_per_μm_eV": 2.05, "onset_above_band_gap_eV": 0.56, "onset_of_direct_absorption_at_10_per_μm_eV": 2.36, "direct_absorption_at_589_nm_per_μm": 1.7, "efficiency_of_an_ideal_solar_cell_0.5_μm_thick_by_direct_absorption_percent": 16.0}, "structure": {"cell": {"a": 8.773, "b": 4.389, "c": 13.158, "beta": 109.46}, "sites": [["Zr", "1a", 0, 0, 0], ["Zr", "1a", 0.2509, 0, 0.4986], ["Zr", "1a", 0.5016, 0, 0.0001], ["Zr", "1b", 0.1245, 0.5, 0.7484], ["Ti", "1a", 0.7478, 0, 0.4965], ["Ti", "1b", 0.3767, 0.5, 0.2501], ["Ti", "1b", 0.6246, 0.5, 0.7463], ["Ti", "1b", 0.8748, 0.5, 0.2502], ["Rh", "1a", 0.1868, 0, 0.8744], ["Rh", "1a", 0.4409, 0, 0.3716], ["Rh", "1a", 0.687, 0, 0.8698], ["Rh", "1a", 0.9325, 0, 0.3728], ["Rh", "1b", 0.0641, 0.5, 0.13], ["Rh", "1b", 0.3191, 0.5, 0.6247], ["Rh", "1b", 0.567, 0.5, 0.1293], ["Rh", "1b", 0.8062, 0.5, 0.6197], ["Sb", "1a", 0.1258, 0, 0.2513], ["Sb", "1a", 0.3787, 0, 0.7489], ["Sb", "1a", 0.6266, 0, 0.2507], ["Sb", "1a", 0.8691, 0, 0.744], ["Sb", "1b", 0.2523, 0.5, 0.0038], ["Sb", "1b", 0.502, 0.5, 0.4955], ["Sb", "1b", 0.7505, 0.5, 0.9988], ["Sb", "1b", 0.9952, 0.5, 0.4967]], "relaxed_in": "r²SCAN", "starting_structure": "a calculated one from the Open Quantum Materials Database"}, "ground_state": {"method": "r²SCAN", "program": "dft", "energy_above_hull_meV_per_atom": 12, "magnetic_order": "none"}, "notes_on_the_results": {"notes": ["Every transition is moved up by 0.35 eV, which makes the least direct gap 1.50 eV, as in HSE06. That is also its band gap, to within 0.02 eV.", "The transition across r²SCAN's least direct gap, at Γ, is forbidden or nearly so: its Kane energy 2|p|²/m is under 0.01 eV. The first transition at that point whose mean Kane energy is 1 eV or more lies 1.09 eV higher.", "Direct absorption that is under 1 per μm, but can still matter in a thick piece, begins at the least direct gap of 1.50 eV.", "The polarisations' onsets lie close together: their spread, from where one reaches 1 per μm to where all do, is 0.03 eV.", "Up to 8 eV, the mean ε₂, smoothed by 0.1 eV, has peaks of 34 at 2.8 eV and 21 at 4.6 eV.", "Light of 589 nm lies above the direct gap, so the index there is the real part of a complex one, which we haven't tested and which can change fast with the wavelength. The mean index rises by 1.7204 from 656 to 486 nm, for an Abbe number of 2.4, which doesn't count, since the crystal absorbs at or near those wavelengths.", "Sunlight (AM1.5G) offers 29.3 mA/cm² above the band gap of 1.49 eV, of which a film 500 nm thick on a mirror, with no reflection at its front, absorbs 14.8. With only the radiative loss of a perfect absorber with that gap, a film's efficiency would be 16.0%.", "The remaining notes are on the crystal's structure and ground state.", "Without spin–orbit coupling, a narrow gap in r²SCAN of a compound of Sb, Te, Hg or Tl can be too wide as well as too narrow."]}, "run_times": {"this_property": ["HSE06 single point with band energies (24 atoms, 36 k-points, bands at 6 k-points): 55 s on 32 vCPUs (AMD EPYC).", "r²SCAN single point with independent-particle optics (24 atoms, 48 k-points, 24-point k-mesh for the optics, 348 bands, k·p interpolation between the k-points): 1.8 min on 16 vCPUs (AMD EPYC).", "r²SCAN single point with independent-particle optics (24 atoms, 48 k-points, 1 k-point for the optics, 114 empty bands): 61 s on 16 vCPUs (AMD EPYC).", "Together these used 74 vCPU-minutes."]}}